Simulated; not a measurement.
{"formula": "NbCo5", "space_group": "Cmmm", "property": "electric field gradients and quadrupole couplings", "method": {"name": "r²SCAN", "program": "dft", "known_error": "In our tests on 74 crystals, none a known magnet or with a U, 83 quadrupole couplings lay typically 10% from the measured ones, but small ones can be far off, and in four salts with nearly degenerate d orbitals Fe's Mössbauer splittings were mostly 1.6 to 3 times too large."}, "notes": ["The gradients are for atoms at rest. Vzz is the tensor's principal value of largest size. A coupling is the size of eQVzz/h, for the isotope's tabulated quadrupole moment Q (Stone, IAEA, INDC(NDS)-0833, 2021). A site's number counts its element's sites in the structure's order.", "The gradients are those of the magnetic state, whose order, uneven filling of the orbitals or slight distortion can give a site a gradient or an asymmetry that the structure's symmetry forbids. Where it makes a site's atoms differ, the largest is given. An NQR line leaves out the hyperfine field of that order, which would split it.", "The remaining notes are on the crystal's structure and ground state.", "r²SCAN puts the magnetic metals Cr, Fe and Co too low in energy beside many of their compounds, so one that has been made can seem unstable, most of all where that element is among its competing phases.", "r²SCAN can give a metal moments that are too large, or that the real one lacks, and can choose the wrong order."], "caution": "Some of these results are doubtful; see the notes after them.", "structure": {"cell": {"a": 3.564, "b": 11.013, "c": 3.577}, "sites": [["Nb", "2a", 0, 0, 0], ["Co", "2c", 0.5, 0, 0.5], ["Co", "4i", 0, 0.3244, 0], ["Co", "4j", 0, 0.1749, 0.5]], "relaxed_in": "r²SCAN", "starting_structure": "a calculated one from the Alexandria database"}, "values": {"sites": {"Nb": {"Vzz_1e21_V_per_m2": -1.04, "asymmetry": 0.46, "Vzz_axis": "along b", "isotope": "93Nb", "quadrupole_coupling_size_MHz": 8.02, "highest_NQR_line_MHz": 1.31}, "Co1": {"Vzz_1e21_V_per_m2": -3.81, "asymmetry": 0.15, "isotope": "59Co", "quadrupole_coupling_size_MHz": 38.7, "highest_NQR_line_MHz": 8.28}, "Co2": {"Vzz_1e21_V_per_m2": -2.14, "asymmetry": 0.09, "isotope": "59Co", "quadrupole_coupling_size_MHz": 21.7, "highest_NQR_line_MHz": 4.65}, "Co3": {"Vzz_1e21_V_per_m2": 0.74, "asymmetry": 0.41, "isotope": "59Co", "quadrupole_coupling_size_MHz": 7.55, "highest_NQR_line_MHz": 1.59}}}, "ground_state": {"method": "r²SCAN", "program": "dft", "energy_above_hull_meV_per_atom": 77, "magnetic_order": "ferromagnetic"}, "notes_on_the_results": {"notes": ["By Löwdin's projections, Nb's d orbitals hold 4.50 electrons, and dxy + dx²−y² − (dxz + dyz)/2 − dz² is −0.02, with z along the axis of Vzz. These counts move charge from anions to cations, so they compare only between sites with like neighbours, and to about 0.03 electron. A positive imbalance makes Vzz more positive, but uneven p orbitals, which aren't counted, often outweigh it.", "At Co1, Co2 and Co3, a coarser mesh of k-points may change the gradient by up to a quarter, or by 0.04 × 10²¹ V/m² where it is small."]}, "run_times": {"this_property": ["r²SCAN single point with electric field gradients, 2 runs (6 atoms, spin-polarised): 88 s (5,760 k-points) and 91 s (2,700 k-points) on 16 vCPUs (Intel Xeon).", "r²SCAN single point (6 atoms, 1,344 k-points, spin-polarised): 3.5 min on 4 vCPUs (Intel Xeon).", "Together these used 62 vCPU-minutes."]}}